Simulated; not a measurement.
{"defect": "a vacancy of O", "passivant": "F", "place": "0.8 Å into the amorphous SiO₂ from interface 1, the Si face, (0001), of 4H-SiC under SiO₂", "stack": "SiO₂ on the polar faces of 4H-SiC (model 3)", "series": ["the passivants of one O vacancy (at O261, a vacancy of O) in a stack of SiO₂ on the polar faces of 4H-SiC (model 3), by the passivant"], "model": "The clean cell has 280 atoms and is 11.1 × 11.1 Å in the plane. It repeats 15 Å of 4H-SiC and 12 Å of amorphous SiO₂, with no vacuum. In the plane the 4H-SiC has r²SCAN's lattice constant (a = 3.078 Å). The film is one small, fully bonded network of about 2.2 g/cm³, which stands in for the glass. Interface 1 has 11 Si–O bonds to the film, with one C adatom on a hollow between three Si (the H3 site). Interface 2 has six C–Si and three C–O bonds to the film. The cell is one of 48 networks that were annealed by switching bonds under a model of springs, with eight H atoms on chosen sorts of site. The learned potential PET-MAD relaxed the lowest, and r²SCAN chose among eight for a low energy, a clean gap, a small field in the channel and a usual density. The cell was aged until 47 anneals and pushes with PET-MAD proposed nothing that r²SCAN put 0.01 eV lower. r²SCAN then relaxed its atoms and its period. A real interface has many local structures, and this is only one.", "method": "Plane-wave PAW DFT in our DFT code, with waves that fade out about a cutoff of 510 eV and end at 561, the one k-point (¼, ¼, ¼) and 0.01 eV of Gaussian smearing. The meta-GGA r²SCAN and the screened hybrid HSE06 each relaxed all the atoms, at a fixed lattice. The learned potential PET-MAD, which knows no charge, relaxed 48 starts of the bare defect and 48 with the passivant, and proposed their forms. Rough neutral single points, and then the relaxed states' orbitals, suggested which charges could be stable with the Fermi level between about -1.6 and 4.7 eV on HSE06's scale below. No charge past ±4 was tried, nor past ±2 in a cell that differs from the clean one only by an O atom or an added H. r²SCAN relaxed the likeliest forms, and any that were built by rule, with the charge +2, +1, 0, −1 or −2 when bare and +3, +1, 0 or −1 with the passivant. In each charge that the bare defect or the passivated one held, it also relaxed any new form among the lowest two that another learned potential found from those forms and 32 or more distortions. For the bare and the passivated defect that search had two rounds, whose starts and forms are counted together, repeats included. The second had more and other distortions, and handed up to twice as many forms to r²SCAN. HSE06 relaxed the lowest of them, and further starts. Each charge's lowest state was then solved again with a free spin and a search for lower electronic states. A charge counts only if it stays at the defect, and its periodic images are removed by this study's own solution of Komsa and Pasquarello's model for layered dielectrics. The single points are only of the charges that HSE06 holds. So small a cell can't show a shallow level. A layer's band edges are calculated apart, in the same functional on a k-mesh, and lined up by the potential at its inner atoms. They are the bulk material's, and lack a thin layer's confinement, though a monolayer's are those of the lone sheet. A crystal's have r²SCAN's shift from spin–orbit coupling, which nothing else has, and a glass's lie in the tails of its bands. No energy has vibrations or temperature.", "known_errors": "Against 10 measured activation energies of H₂'s reaction with dangling bonds and of the H's loss, with zero-point terms, HSE06 was 0.35 eV off on average (16% of their size). That missed our marks, but beat predicting no change between like cases. The others' mean misses were: HISS 0.36 eV (17%), r²SCAN 0.39 eV (18%). At the Si and Ge of a channel, its barriers counted from H₂ in the gas were on average 0.33 eV too low (21%), and its energies to free an H atom 0.48 eV too high (18%). Some of the measured barriers count from H₂ dissolved in the oxide, which could move that first error by 0.1 eV (6%) either way. Those are all in Si, SiGe, SiC or SiO₂, and no other material's, passivant's or step's energy was checked. r²SCAN's anharmonic X–H stretches were on average 2.6% from 12 measured ones, some of them on free surfaces. That failed our check, as it did no better between like cases than predicting no change. Against 10 measured levels of dangling bonds at Si and SiC under SiO₂, HSE06 was 0.58 eV off on average (28% of the gap). That failed our check, as it did no better between like cases than predicting no change. On Si its +1/0 levels were on average 0.31 eV too low (28%), and its 0/−1 levels 0.13 eV too high (12%). On SiC those of a C adatom over a second-layer C, which may not be the measured centre, were 2.01 eV too high (62%). On the hollow site, which was tried afterwards, its +1/0 level was 0.43 eV too low (13%), and its 0/−1 level 0.92 eV too high (28%). Against 46 measured levels of main-group defects in bulk crystals, placed in the middle of such stacks' channels, HSE06 gave a value for 43, and was 0.13 eV off on average (7% of the gap). That missed our marks, but beat predicting no change between like cases. Against 24 measured levels of transition metals placed likewise, HSE06 was 0.18 eV off on average (13% of the gap). That passed our check. Against 9 measured levels in insulators, which are less surely assigned, HSE06 gave a value for 7, and was 0.54 eV off on average (8% of the insulator's calculated gap), mostly too low. That missed our marks, but beat predicting no change between like cases. Against 36 measured valence offsets at insulators, HSE06 was 0.73 eV off on average (36% of their size), mostly too low. That missed our marks, but beat predicting no change between like cases. HSE06's isotropic hyperfine couplings were a median of 22% from 9 measured ones. That missed our marks, but beat predicting no change between like cases. This stack's HSE06 barrier for holes from 4H-SiC into amorphous SiO₂, at its (0001) face, is 0.30 eV (11%) under the median of 4 laboratories' measurements, which span 1.1 eV. This stack's HSE06 barrier for electrons from the valence edge of 4H-SiC into amorphous SiO₂, at its (0001) face, is 1.05 eV (18%) under one laboratory's measurement. A 4×4 k-mesh moved r²SCAN's formation energies of seven defects by up to 0.03 eV (about 1%) in a stack on Si that is 12 Å wide, and a Si vacancy's by 0.18 eV (about 5%) in one of 11 Å. The search for forms had one round unless the method says two, and it can miss a lower one, above all in a glass. After one round, a harder search put some charge over 0.1 eV lower in r²SCAN in 18 of 70 random defects, by 0.55 eV on average (19% of those formation energies) and up to 1.3. After two, a third round did so in 8 of 50 others, by 0.47 eV on average (23% of those formation energies) and up to 1.0. A state with fewer than two unpaired electrons had our DFT code's light search for lower electronic states, and its standard one lowered none of 180 such states. In 139 defects, VASP's r²SCAN levels on the same structures differed by 0.02 eV on average (0.8% of the first layer's HSE06 gap). In 73 cases drawn at random, a wider search from another seed found a passivated form over 0.1 eV lower in r²SCAN for 21, by up to 3.44 eV (74% of its binding energy). In 69 cases, VASP's r²SCAN binding energy on the same structures differed by 0.03 eV on average (0.5%).", "notes": ["In HSE06's charge 0 the passivant has left the defect's own atoms, and bonds to Si175.", "In HSE06's charge −1 the passivant has left the defect's own atoms, and bonds to Si175.", "The lone interstitial: In HSE06's charge −1 it brings the new bond Si200–F281.", "Bare: The defect may have further levels in its own layer's wider gap, since a charge whose orbital lies in the bands of 4H-SiC can't be kept on it here.", "Bare: At a level outside the gap of 4H-SiC, one of the two charges would in time give its carrier to those bands. It stays at the defect here, since this thin cell's gap is wider or its own atoms hold it.", "With the passivant: The defect may have further levels in its own layer's wider gap, since a charge whose orbital lies in the bands of 4H-SiC can't be kept on it here.", "With the passivant: In charge +1 it lies 2.2 Å into the amorphous SiO₂ from interface 1, the Si face, (0001), of 4H-SiC under SiO₂."], "conventions": "Edges, levels and orbitals count from each functional's own valence edge of 4H-SiC, where that layer comes nearest to the bare defect, though a lone interstitial inside that layer counts from the edge at its own place. A built-in field makes that edge vary with depth, which moves any energy that changes the charge. A binding energy is what it takes to remove the passivant, and a reaction energy is negative where passivation gives energy off. An energy at an edge or at mid-gap has the Fermi level there in 4H-SiC, and each defect in its lowest held charge. Atoms keep their numbers in the clean stack, added ones follow those, and z runs across the layers. Each near atom is at its periodic image nearest the defect, so a bond may cross the cell's edge. An IAO charge is an atom's charge in our DFT code's intrinsic atomic orbitals.", "band_edges_eV": {"HSE06": {"4H-SiC": {"valence": 0.0, "conduction": 3.13}, "amorphous SiO₂": {"valence": -2.55, "conduction": 4.92}}, "HISS": {"4H-SiC": {"valence": 0.0, "conduction": 3.67}, "amorphous SiO₂": {"valence": -2.91, "conduction": 5.63}}, "TASK": {"4H-SiC": {"valence": 0.0, "conduction": 2.96}, "amorphous SiO₂": {"valence": -2.34, "conduction": 6.15}}, "r²SCAN": {"4H-SiC": {"valence": 0.0, "conduction": 2.6}, "amorphous SiO₂": {"valence": -2.11, "conduction": 4.26}}, "G₀W₀ from HSE06, in the bulk crystal, on HSE06's scale, with no like correction to the defect's levels": {"known_error": "G₀W₀'s edges aren't shown to be better than the hybrids'. It has no vertex terms or vibrations, its gap of Si is 1.41 eV, or 26% over the 1.12 measured at room temperature, and a start from r²SCAN made seven crystals' gaps 6 to 15% narrower.", "4H-SiC": {"valence": -0.68, "conduction": 3.01}}}, "binding_energy_eV": {"against a free F atom": {"with both in charge +1": {"HSE06": 6.79, "HISS": 7.0, "r²SCAN": 6.97}, "with both in charge 0": {"HSE06": 4.29, "HISS": 4.58, "r²SCAN": 4.63}, "at the valence edge": {"HSE06": 5.7, "HISS": 6.08, "r²SCAN": 5.58}, "at mid-gap": {"HSE06": 4.29, "HISS": 4.58, "r²SCAN": 4.63}, "at the conduction edge": {"HSE06": 5.16, "HISS": 5.46, "r²SCAN": 5.35}}, "against interstitial F, as found at one place 3.1 Å into the amorphous SiO₂": {"at the valence edge, where HSE06 gives that the charge −1": {"HSE06": 4.34, "r²SCAN": 3.51}, "at mid-gap, where HSE06 gives that the charge −1": {"HSE06": 1.36, "r²SCAN": 1.26}, "at the conduction edge, where HSE06 gives that the charge −1": {"HSE06": 0.66, "r²SCAN": 0.68}}}, "reaction_energy_at_mid-gap_eV": {"exchanging atoms with F₂ molecules": {"HSE06": -3.51, "HISS": -3.93, "r²SCAN": -3.78}, "from HF, giving off 1/2 H₂": {"HSE06": -0.6, "HISS": -0.89, "r²SCAN": -0.96}}, "effect on the gap of 4H-SiC": {"bare, it is neutral across the gap; with the passivant, it has a deep level in the gap": ["HSE06", "TASK", "r²SCAN"], "bare, it has a deep level in the gap; with the passivant, it has a deep level in the gap": ["HISS"]}, "lowest_held_charges_as_the_Fermi_level_rises_through_that_gap": {"bare": {"HSE06": ["0"], "HISS": ["+2", "0"], "TASK": ["0"], "r²SCAN": ["0"]}, "passivated": {"HSE06": ["+1", "0", "−1"], "HISS": ["+1", "0", "−1"], "TASK": ["+1", "0", "−1"], "r²SCAN": ["+1", "0", "−1"]}}, "charge_transition_levels_eV": {"bare": {"+2/+1, which are never the lowest together in HSE06": {"HSE06": 0.64, "HISS": 0.92, "TASK": 0.23, "r²SCAN": 0.16}, "+2/0": {"HSE06": -0.22, "HISS": 0.03, "TASK": -0.56, "r²SCAN": -0.62}, "+1/0, which are never the lowest together in HSE06": {"HSE06": -1.09, "HISS": -0.85, "TASK": -1.35, "r²SCAN": -1.39}}, "passivated": {"+1/0": {"HSE06": 1.41, "HISS": 1.57, "TASK": 1.41, "r²SCAN": 0.94}, "0/−1": {"HSE06": 2.26, "HISS": 2.79, "TASK": 2.0, "r²SCAN": 1.89}}}, "agreement_of_the_functionals": {"spread_of_the_binding_energy_at_mid-gap": "0.34 eV, or 8% of HSE06's binding energy", "all_give_the_reaction_with_the_elements_one_sign": true}, "bare_at_mid-gap_in_HSE06": [{"charge": "0", "net_spin_moment_mu_B": 0, "atoms": [{"atom": "Si194", "bonds_angstrom": {"O265": 1.617, "O248": 1.638, "O253": 1.684, "Si166": 2.355}, "bond_angles_degrees": [93.6, 102.0, 112.8, 114.2, 114.4, 120.5], "iao_charge": 1.42, "iao_charge_in_the_clean_stack": 1.81}, {"atom": "Si166", "bonds_angstrom": {"C152": 1.891, "C159": 1.894, "C151": 1.927, "Si194": 2.355}, "bond_angles_degrees": [91.5, 108.2, 109.3, 110.3, 111.8, 123.3], "iao_charge": 0.67, "iao_charge_in_the_clean_stack": 1.26}], "distances_across_the_defect_angstrom": {"Si194–Si166": 2.36}, "new_bonds_angstrom": {"Si166–Si194": 2.36}, "largest_move_of_a_host_atom_angstrom": {"within 5 Å": 0.53, "beyond": 0.15}, "included_correction_for_periodic_images_eV": 0.0}], "passivated_in_HSE06": [{"charge": "+1", "net_spin_moment_mu_B": 0, "atoms": [{"atom": "F281", "bonds_angstrom": {"Si194": 1.564}, "iao_charge": -0.53}, {"atom": "Si194", "bonds_angstrom": {"F281": 1.564, "O248": 1.615, "O265": 1.623, "O253": 1.635}, "bond_angles_degrees": [101.8, 106.6, 109.8, 110.0, 110.5, 118.1], "iao_charge": 1.88, "iao_charge_in_the_clean_stack": 1.81}, {"atom": "Si166", "bonds_angstrom": {"C159": 1.821, "C152": 1.821, "C151": 1.828}, "bond_angles_degrees": [115.8, 116.0, 120.7], "iao_charge": 1.16, "iao_charge_in_the_clean_stack": 1.26}], "distances_across_the_defect_angstrom": {"Si194–Si166": 3.53}, "new_bonds_angstrom": {"Si194–F281": 1.56}, "largest_move_of_a_host_atom_angstrom": {"within 5 Å": 1.12, "beyond": 0.19}, "localised_orbitals": [{"eV": 2.26, "spin": "both", "filling": 0.0, "share_on_the_near_atoms": 0.59, "largest_shares": {"Si166": 0.36, "C159": 0.06, "C152": 0.05}}], "included_correction_for_periodic_images_eV": 0.06}, {"charge": "0", "net_spin_moment_mu_B": 1, "atoms": [{"atom": "F281", "bonds_angstrom": {"Si175": 1.602}, "iao_charge": -0.52}, {"atom": "Si194", "bonds_angstrom": {"O265": 1.617, "O248": 1.632, "O253": 1.687, "Si166": 2.371}, "bond_angles_degrees": [92.9, 101.6, 111.9, 113.8, 114.1, 123.1], "iao_charge": 1.43, "iao_charge_in_the_clean_stack": 1.81}, {"atom": "Si166", "bonds_angstrom": {"C159": 1.89, "C152": 1.892, "C151": 1.913, "Si194": 2.371}, "bond_angles_degrees": [90.9, 108.5, 109.6, 109.8, 109.9, 126.3], "iao_charge": 0.68, "iao_charge_in_the_clean_stack": 1.26}, {"atom": "C181", "bonds_angstrom": {"H182": 1.078, "Si176": 1.911, "Si170": 1.917}, "bond_angles_degrees": [88.7, 135.2, 135.4], "iao_charge": -0.65, "iao_charge_in_the_clean_stack": -0.82}, {"atom": "Si175", "bonds_angstrom": {"F281": 1.602, "C159": 1.854, "C160": 1.855, "C157": 1.863}, "bond_angles_degrees": [101.2, 108.5, 108.9, 110.7, 113.7, 113.7], "iao_charge": 1.34, "iao_charge_in_the_clean_stack": 1.03}], "distances_across_the_defect_angstrom": {"Si194–Si166": 2.37}, "new_bonds_angstrom": {"Si166–Si194": 2.37, "Si175–F281": 1.6}, "broken_bonds_angstrom": {"Si175–C181": 2.82}, "largest_move_of_a_host_atom_angstrom": {"within 5 Å": 0.67, "beyond": 0.17}, "hirshfeld_spins": {"C181": 0.63}, "hyperfine_couplings_MHz": [{"atom": "F281", "isotope": "F-19", "isotropic": 140.3, "principal_values": [91.7, 93.5, 235.8]}, {"atom": "C181", "isotope": "C-13", "isotropic": 91.6, "principal_values": [18.3, 21.3, 235.2]}, {"atom": "H182", "isotope": "H-1", "isotropic": -50.5, "principal_values": [-84.9, -52.1, -14.4]}, {"atom": "Si176", "isotope": "Si-29", "isotropic": 39.6, "principal_values": [35.2, 39.3, 44.4]}], "localised_orbitals": [{"eV": 0.06, "spin": "up", "filling": 1.0, "share_on_the_near_atoms": 0.7, "largest_shares": {"C181": 0.51}}, {"eV": 3.01, "spin": "down", "filling": 0.0, "share_on_the_near_atoms": 0.54, "largest_shares": {"C181": 0.37, "Si170": 0.08, "Si176": 0.08}}], "included_correction_for_periodic_images_eV": 0.0, "near_atoms_angstrom": {"F281": [-1.28, 0.32, -0.03], "Si166": [1.51, -0.36, -1.5], "Si194": [2.03, 0.34, 0.71], "Si175": [-1.43, 0.34, -1.62], "O248": [0.94, 1.05, 1.7], "C159": [-0.18, -0.93, -2.12], "O221": [-0.98, -2.6, 0.18], "O271": [0.31, 2.85, 0.03], "O277": [-1.95, -1.08, 2.1], "C152": [1.9, 1.37, -2.16], "O265": [2.59, -0.85, 1.65], "C160": [-1.04, 2.05, -2.23], "Si203": [-2.32, -2.2, 1.03], "O253": [3.21, 1.43, 0.18], "H182": [-2.96, 1.85, 0.84], "C181": [-3.18, 2.04, -0.2], "O278": [-3.44, -1.68, 0.0], "C157": [-3.13, -0.13, -2.22], "C151": [2.84, -1.6, -2.11], "Si176": [-2.43, 3.14, -1.57], "Si170": [-4.28, 1.21, -1.54]}}, {"charge": "−1", "net_spin_moment_mu_B": 0, "atoms": [{"atom": "F281", "bonds_angstrom": {"Si175": 1.639}, "iao_charge": -0.55}, {"atom": "Si194", "bonds_angstrom": {"O265": 1.624, "O248": 1.637, "O253": 1.689, "Si166": 2.373}, "bond_angles_degrees": [94.1, 100.2, 110.4, 114.0, 114.1, 124.6], "iao_charge": 1.41, "iao_charge_in_the_clean_stack": 1.81}, {"atom": "Si166", "bonds_angstrom": {"C159": 1.88, "C152": 1.9, "C151": 1.939, "Si194": 2.373}, "bond_angles_degrees": [90.4, 107.8, 108.0, 110.5, 110.9, 126.5], "iao_charge": 0.69, "iao_charge_in_the_clean_stack": 1.26}], "distances_across_the_defect_angstrom": {"Si194–Si166": 2.37}, "new_bonds_angstrom": {"Si166–Si194": 2.37, "Si175–F281": 1.64}, "largest_move_of_a_host_atom_angstrom": {"within 5 Å": 0.42, "beyond": 0.15}, "localised_orbitals": [{"eV": 1.06, "spin": "both", "filling": 1.0, "share_on_the_near_atoms": 0.63, "largest_shares": {"C181": 0.39, "Si175": 0.08, "C157": 0.06}}], "included_correction_for_periodic_images_eV": 0.1}], "higher_forms_with_the_passivant": {"charge +1": {"r²SCAN": [{"eV_higher": 0.41, "net_spin_moment_mu_B": 0, "new_bonds_angstrom": {"Si166–Si194": 2.36, "Si175–F281": 1.61, "C181–O254": 1.57}, "broken_bonds_angstrom": {"Si175–C181": 3.21}}]}, "charge 0": {"r²SCAN": [{"eV_higher": 0.34, "net_spin_moment_mu_B": 1, "new_bonds_angstrom": {"Si194–F281": 1.58}}, {"eV_higher": 1.21, "net_spin_moment_mu_B": 1, "new_bonds_angstrom": {"Si166–F281": 1.6}}, {"eV_higher": 1.41, "net_spin_moment_mu_B": 1, "new_bonds_angstrom": {"Si166–F281": 2.01, "Si194–F281": 1.65}}, {"eV_higher": 1.67, "net_spin_moment_mu_B": 1, "new_bonds_angstrom": {"Si194–F281": 1.64}}, {"eV_higher": 2.8, "net_spin_moment_mu_B": 1, "new_bonds_angstrom": {"Si166–Si194": 2.46, "Si194–F281": 1.58}, "broken_bonds_angstrom": {"Si194–O253": 3.0}}, {"eV_higher": 3.2, "net_spin_moment_mu_B": 1, "new_bonds_angstrom": {"Si166–F281": 1.76, "Si194–F281": 1.75}, "broken_bonds_angstrom": {"Si194–O253": 3.69}}]}, "charge −1": {"r²SCAN": [{"eV_higher": 0.8, "net_spin_moment_mu_B": 0, "new_bonds_angstrom": {"Si194–F281": 1.64}}, {"eV_higher": 1.05, "net_spin_moment_mu_B": 0, "new_bonds_angstrom": {"Si166–Si194": 2.44, "Si194–F281": 1.59}, "broken_bonds_angstrom": {"Si194–O253": 2.98}}, {"eV_higher": 1.26, "net_spin_moment_mu_B": 0, "new_bonds_angstrom": {"Si194–F281": 1.58}}, {"eV_higher": 2.1, "net_spin_moment_mu_B": 0, "new_bonds_angstrom": {"Si194–F281": 1.6}}, {"eV_higher": 2.54, "net_spin_moment_mu_B": 0, "new_bonds_angstrom": {"Si166–F281": 1.6}, "broken_bonds_angstrom": {"Si194–O253": 4.27}}]}}, "charges_tried_and_not_held_with_the_passivant": {"r²SCAN": {"+3": "a hole lay in the stack's own filled states, wholly or in part"}}, "run_times": ["r²SCAN relaxation in our DFT code, 22 runs (279 to 280 atoms): 40 to 1,090 s each on 16 vCPUs (AMD EPYC, Intel Xeon, Intel Xeon 6975P-C).", "search of the defect's forms with the learned potential PET-MAD, 6 runs (279 to 281 atoms): 252 to 653 s each on 16 vCPUs (AMD EPYC, Intel Xeon).", "r²SCAN single point with a search for lower states in our DFT code, 6 runs (279 to 280 atoms): 90 to 302 s each on 16 vCPUs (AMD EPYC, Intel Xeon).", "r²SCAN rough single points on the proposed forms in our DFT code, 12 runs (279 to 281 atoms): 59 to 168 s each on 16 vCPUs (AMD EPYC, AMD EPYC 9755, Intel Xeon, Intel Xeon 6975P-C).", "relaxations with a learned potential, and not DFT, 16 runs (279 to 281 atoms): 6 to 29 s each on one shared H100.", "HSE06 relaxation in our DFT code, 6 runs (279 to 280 atoms): 224 to 1,903 s each on 16 vCPUs (AMD EPYC, Intel Xeon).", "HSE06 single point with a search for lower states in our DFT code (280 atoms): 31 s on one H200.", "HSE06 relaxation in our DFT code, 6 runs (279 to 281 atoms): 15 to 34 s each on one H100.", "HSE06 single point with a search for lower states in our DFT code, 8 runs (279 to 281 atoms): 30 to 41 s each on one H100.", "HISS single point with a search for lower states in our DFT code, 7 runs (279 to 280 atoms): 45 to 65 s each on one H100.", "HISS single point with a search for lower states in our DFT code (280 atoms): 70 s on one H200.", "TASK single point with a search for lower states in our DFT code, 7 runs (279 to 280 atoms): 11 to 16 s each on one H100.", "TASK single point with a search for lower states in our DFT code (280 atoms): 89 s on 16 vCPUs (AMD EPYC).", "r²SCAN relaxation in our DFT code, 37 runs (280 to 281 atoms): 10 to 46 s each on one H100.", "r²SCAN single point with a search for lower states in our DFT code, 6 runs (280 to 281 atoms): 12 to 19 s each on one H100."]}